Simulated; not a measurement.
{"property": "core-level binding energies and their shifts (XPS)", "surface": "bare Rh(111)", "species": "C2H2 (acetylene), adsorbed whole. 2 of its C are each bonded to 2 Rh of the surface.", "structure_from": "r²SCAN+rVV10 in our DFT code relaxed it, after a search with a learned potential. It's the lowest structure found in which the adsorbate stays whole, and its reactions, which may lead lower, weren't searched for. In that functional it lies at -3.10 eV from the clean slab and the free adsorbate.", "series": ["Core levels after adsorption of the C2 hydrocarbons on bare Rh(111), changing the order of the C–C bond", "Core levels after adsorption of C2H2 on the close-packed faces of bare metals, changing the metal"], "slab": "The slab was cut from the bulk crystal, with 4 atomic layers. The lowest 2 are held at the bulk's places. Here its cell has 64 Rh, 2 C and 2 H in all, on 0.99 nm², which makes 1.01 of the added species per nm².", "definition": "A binding energy is the energy that takes one electron out of that atom's core shell, with the other electrons relaxed and the nuclei held, as in the main line of an X-ray photoelectron spectrum (XPS). It counts from the Fermi level. For a shift from a gas, the clean face's work function is added. A shift is this line less the other, so that a positive one is a higher binding energy. Its initial-state part is the change in the depth of the shell's Kohn–Sham level without a hole, and its final-state part is the rest, which is negative where the hole is better screened. Satellites, multiplets and vibrations are left out.", "method": "Plane-wave PAW DFT in VASP 6.6.1, in r²SCAN, RPBE and PBEsol, all on that one structure, with a cutoff of 450 eV, real-space projectors, Gaussian smearing of 0.15 eV, a Γ-centred 3×3 mesh, and the Coulomb kernel cut off across the vacuum. The PAW files are Rh, C and H. Each energy is the difference of two self-consistent total energies, with and without the hole (ΔSCF). The hole is spherical and has no spin, and the rest of the core is frozen. The runs have no spin. The electron goes to the Fermi level. Our own classical correction, for a charge and its mirror image with the calculated dipole, takes out the repulsion of the hole's periodic images. Charges are Bader's, from critic2, and count the hole's own. They're only a rough guide to a shift, since a hole makes its atom's basin swell, and the border between two atoms of one element moves easily. So a species' gain of Bader electrons overstates what the hole draws from the slab, most of all where its atom is bonded to the surface. A bond here is a distance within about 0.4 Å of the sum of two covalent radii.", "scale": "The calculation gives only differences, so each functional is made to match one measured line of each element, which no shift depends on: C 1s at 290.84 eV in CH4 gas (as given by Wang and Chong, 2025); Rh 3d5/2 at 307.2 eV from the Fermi level in rhodium (as given by the X-Ray Data Booklet).", "known_errors": "Our lab check was on faces of metals, clean and with atoms or small molecules. r²SCAN missed 19 measured shifts of the substrate's own top atoms by 0.07 eV on average, or 20% of their mean size (RPBE by 0.06 eV and PBEsol by 0.06 eV), and by 0.1 at most, and had the right sign in 15 of the 15 of 0.2 eV or more. It missed 34 binding energies by 0.20 eV on average, or 0.05% (RPBE by 0.26 eV and PBEsol by 0.27 eV), and by 0.7 at most. In a change of those from one species or surface to another it missed by 0.29 eV, or 23% of the changes' mean size. That met our own marks. On the molecules by which we chose the PAW files, r²SCAN's shifts differed on average from those of all-electron PySCF, whose whole core relaxes, by 0.05 eV for C (1%; 10 molecules; 0.03 eV in the final-state part alone). No all-electron calculation has tested the frozen core of Rh. In tests on Al, Cu or Ru, a line moved by 0.02 eV on average and 0.07 at most with the holes twice as far apart, at the same coverage (6 holes, in PBEsol); by 0.01 eV on average and 0.02 at most with a finer k-mesh (6 holes, in PBEsol); by 0.04 eV on average and 0.14 at most with a cutoff of 600 eV and exact projectors (6 holes, in r²SCAN). At the top of a tall species the holes' distance moved one by 0.11 eV. No thicker slab of a metal was tested. No shift of a surface species from a free molecule was checked against measurements, and such a one also has the error of the face's vacuum level. The lines are for this coverage, and include the field of the species in the other cells. In three PBEsol tests outside metals, a quarter of the coverage moved a line by 0.14 to 0.37 eV, or 14 to 27% of the species' change to the vacuum level. A line also depends on its structure: bonds 0.02 Å shorter moved one molecule's Hf 4f by 0.22 eV.", "substrate": {"about": "Its own lines are of a hole in a supercell of 64 atoms of the bulk crystal, at the slab's calculated lattice. The scales' crystals have lattices of their own, so even a pure metal's line can differ a little from the one that sets its scale.", "binding_energy_eV": {"Rh 3d5/2": {"r²SCAN": 307.22, "RPBE": 307.22, "PBEsol": 307.22}}, "clean_face's_work_function_eV": {"r²SCAN": 5.14, "RPBE": 4.97, "PBEsol": 5.29}, "work_function_with_the_species_in_r²SCAN_eV": 4.81}, "lines": [{"line": "C 1s", "atom": "C1", "which_is": "C in C2H2, bonded to H and C, and to 2 Rh of the surface", "atoms_like_it_with_itself": 2, "bond_lengths_ang": {"H": [1.09], "C": [1.39], "surface Rh": [1.99, 2.14]}, "height_over_the_clean_face's_outermost_heavy_atom_ang": 1.7, "binding_energy_eV": {"r²SCAN": 283.46, "RPBE": 283.53, "PBEsol": 283.66}, "shifts": [{"from": "free C2H2's C bonded to H and C", "eV": {"r²SCAN": -2.76, "RPBE": -2.8, "PBEsol": -2.52}, "initial-state_part_in_r²SCAN_eV": 1.62, "final-state_part_in_r²SCAN_eV": -4.38}], "in_r²SCAN": {"bader_charge_without_and_with_the_hole_e": [-0.25, -1.14], "species'_gain_of_bader_electrons_with_the_hole": 1.02, "correction_for_the_hole's_images_already_included_eV": 0.0}}, {"line": "Rh 3d5/2", "atom": "Rh2", "which_is": "surface Rh bonded to 9 Rh, and to 2 C of the species", "atoms_like_it_with_itself": 1, "bond_lengths_ang": {"Rh": "2.67 to 2.75", "species C": [2.14, 2.14]}, "height_over_the_clean_face's_outermost_heavy_atom_ang": 0.1, "binding_energy_eV": {"r²SCAN": 307.21, "RPBE": 307.19, "PBEsol": 307.17}, "shifts": [{"from": "the substrate's own line", "eV": {"r²SCAN": -0.01, "RPBE": -0.03, "PBEsol": -0.05}, "initial-state_part_in_r²SCAN_eV": -0.2, "final-state_part_in_r²SCAN_eV": 0.19}], "in_r²SCAN": {"bader_charge_without_and_with_the_hole_e": [0.08, -0.04], "correction_for_the_hole's_images_already_included_eV": 0.0}}, {"line": "Rh 3d5/2", "atom": "Rh3", "which_is": "surface Rh bonded to 9 Rh, and to C of the species", "atoms_like_it_with_itself": 2, "bond_lengths_ang": {"Rh": "2.64 to 2.75", "species C": [1.99]}, "height_over_the_clean_face's_outermost_heavy_atom_ang": 0.1, "binding_energy_eV": {"r²SCAN": 307.13, "RPBE": 307.11, "PBEsol": 307.09}, "shifts": [{"from": "the substrate's own line", "eV": {"r²SCAN": -0.09, "RPBE": -0.11, "PBEsol": -0.13}, "initial-state_part_in_r²SCAN_eV": -0.29, "final-state_part_in_r²SCAN_eV": 0.2}], "in_r²SCAN": {"bader_charge_without_and_with_the_hole_e": [0.07, -0.07], "correction_for_the_hole's_images_already_included_eV": 0.0}}], "agreement_of_the_functionals": {"shifts_whose_sign_they_agree_on": 1, "shifts_whose_sign_they_disagree_on": 0, "other_shifts_within_0.1_eV_of_zero_in_one_or_more": 2, "their_mean_span": "0.12 eV, or 13% of the shifts' mean size"}, "clean_face's_top_atoms'_binding_energies_in_r²SCAN_eV": ["Rh bonded to 9 Rh, 0.0 Å deep: 306.79", "Rh bonded to 12 Rh, 2.2 Å deep: 307.41"], "structure": {"about": "In Å, with z along the outward normal. The atoms with lines are numbered, and the rest of the species and the slab's nearest atoms follow.", "cell_ang": [[10.714, 0.0, 0.0], [-5.357, 9.279, 0.0], [0.0, 0.0, 19.0]], "atoms": ["C1 0.00 0.00 0.00", "Rh2 1.47 -0.05 -1.54", "Rh3 0.12 2.32 -1.55", "C 0.69 1.20 0.00", "H 1.24 1.63 0.84", "H -0.09 -0.69 0.84", "Rh -1.25 -0.06 -1.55", "Rh -1.21 4.60 -1.65", "Rh 1.46 4.62 -1.65", "Rh 4.15 -0.04 -1.65", "Rh 2.81 -2.36 -1.65", "Rh -2.57 2.29 -1.66", "Rh 1.45 3.04 -3.80", "Rh 2.84 2.30 -1.66", "Rh 0.13 -2.40 -1.66", "Rh 2.79 0.73 -3.80", "Rh -1.22 3.05 -3.81", "Rh 1.46 -1.58 -3.80", "Rh 0.12 0.74 -3.80"]}, "run_times": ["the ground state of a slab in VASP, in PBEsol and then RPBE and then r²SCAN (68 atoms): 1,283 s on 16 vCPUs (AMD EPYC).", "a core hole of a slab in VASP, in PBEsol and then RPBE and then r²SCAN, 3 runs (68 atoms): 1,772 to 2,667 s each on 16 vCPUs (AMD EPYC, Intel Xeon)."]}